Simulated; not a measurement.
{"formula": "Mg2InSbN4", "space_group": "Pmn2_1", "property": "relaxed structure and formation energy", "method": {"name": "r²SCAN", "program": "dft", "known_error": "On compounds other than oxides and halides in our tests, it missed measured formation enthalpies by 0.06 eV per atom and volumes by 1.6% on average. Its competing phases and elements may have used any of our builds. Put on one zero, their energies agreed within 0.13 meV per atom in nine of ten, but about one magnetic run in fifty ended in another state."}, "notes": ["A learned potential took the relaxation's first steps, and DFT finished it. No distortion of lower symmetry was looked for, except any that an order of spins or orbitals brings, so the crystal may be unstable against one.", "The values with spin–orbit coupling rest on a further run, with no atom moved. All the others leave it out.", "The hull is built from a list of measured and predicted phases of these elements, in the same method. Most of those were relaxed by a learned potential and then loosely by DFT, which in a few left the potential's cell as it was.", "A label such as N1 counts that element's sites, in the structure's order.", "Our list of phases has no other structure of this formula, so none was compared.", "The gap in r²SCAN is typically 20 to 30% too narrow, by our tests."], "values": {"formation_energy_eV_per_atom": -0.445, "energy_above_hull_meV_per_atom": 7, "cohesive_energy_eV_per_atom": 3.89, "band_gap_eV": 1.54, "gap_is_direct": true, "least_direct_gap_eV": 1.54, "density_g_per_cm3": 5.09, "volume_Å3_per_atom": 13.92, "magnetic_order": "none", "formation_energy_with_spin_orbit_eV_per_atom": -0.442, "band_gap_with_spin_orbit_eV": 1.54, "least_direct_gap_with_spin_orbit_eV": 1.54, "dimensions_of_bonding": 3, "is_polar": true, "nearest_neighbours_Å": {"Sb–N": 1.99, "Mg–N": 2.08, "In–N": 2.16}, "neighbours": {"Mg": "4 N (1 at 2.08, 2 at 2.09 and 1 at 2.10 Å) [MgN₄ tetrahedron]", "In": "4 N (1 at 2.16, 2 at 2.17 and 1 at 2.18 Å) [InN₄ tetrahedron]", "Sb": "4 N (1 at 1.99 and 3 at 2.00 Å) [SbN₄ tetrahedron]", "N1": "1 Sb at 2.00 Å, 2 Mg at 2.09 Å and 1 In at 2.18 Å", "N2": "1 Sb at 1.99 Å, 2 Mg at 2.08 Å and 1 In at 2.16 Å", "N3": "1 Sb at 2.00 Å, 2 Mg at 2.09 and 2.10 Å and 1 In at 2.17 Å"}, "shortest_distances_of_other_pairs_Å": {"Mg–Sb": 3.35, "In–Sb": 3.37, "Mg–In": 3.37, "Mg–Mg": 3.39}, "lowest_mixture_of_other_formulas": [{"formula": "Mg3N2", "space_group": "Ia-3", "share_of_atoms": 0.417, "formation_energy_eV_per_atom": -0.922, "structure_is_from": "the Materials Project"}, {"formula": "N2", "space_group": "Pa-3", "share_of_atoms": 0.333, "formation_energy_eV_per_atom": -0.016, "structure_is_from": "the Materials Project"}, {"formula": "InSb", "space_group": "F-43m", "share_of_atoms": 0.25, "formation_energy_eV_per_atom": -0.249, "structure_is_from": "the Materials Project"}], "energy_above_that_mixture_meV_per_atom": 7}, "structure": {"cell": {"a": 6.831, "b": 5.943, "c": 5.486}, "sites": [["Mg", "4b", 0.2492, 0.167, 0], ["In", "2a", 0, 0.3351, 0.4989], ["Sb", "2a", 0, 0.6701, 0.9952], ["N", "2a", 0, 0.349, 0.1022], ["N", "2a", 0, 0.6779, 0.632], ["N", "4b", 0.2355, 0.8337, 0.1177]], "relaxed_in": "r²SCAN", "before_relaxation": {"source": "a calculated one from the Alexandria database", "space_group": "Pmn2_1", "cell": {"a": 6.895, "b": 6.006, "c": 5.546}, "sites": [["Mg", "4b", 0.2491, 0.1672, 0], ["In", "2a", 0, 0.3359, 0.499], ["Sb", "2a", 0, 0.6698, 0.9955], ["N", "2a", 0, 0.3479, 0.1026], ["N", "2a", 0, 0.6785, 0.6315], ["N", "4b", 0.236, 0.8347, 0.1183]]}}, "notes_on_the_results": {"notes": ["Through its 4 N, Mg shares corners with 4 Mg (Mg–N–Mg 108 to 111°), 4 In and 4 Sb. Through its 4 N, In shares corners with 8 Mg and 4 Sb. Through its 4 N, Sb shares corners with 8 Mg and 4 In.", "The formation energy is relative to hcp Mg, tetragonal In, rhombohedral Sb and N₂ molecules.", "No moments survive from a start with parallel spins.", "The band gap is direct, at Γ."]}, "run_times": {"relaxation_and_ground_state": ["The learned potential PET-MAD, first guess at the structure, which DFT may not use (16 atoms): 13 s on 4 vCPUs (AMD EPYC).", "r²SCAN single point, 3 runs (16 atoms): from 9 s (36 k-points) to 22 s (160 k-points) on 4 vCPUs, summing to 46 s.", "r²SCAN relaxation (16 atoms, 48 k-points, 5 steps): 41 s on 4 vCPUs (Intel Xeon Platinum 8259CL).", "r²SCAN single point with band energies (16 atoms, 48 k-points, bands at 72 k-points): 12 s on 16 vCPUs (AMD EPYC).", "r²SCAN single point with band energies (16 atoms, 48 k-points, bands at 4 k-points): 12 s on 4 vCPUs (AMD EPYC).", "r²SCAN+SOC single point with band energies (16 atoms, 36 k-points, bands at 11 k-points): 16 s on 16 vCPUs (AMD EPYC).", "Together these used 15 vCPU-minutes."]}}